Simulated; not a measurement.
{"formula": "Ca2GaBi2", "space_group": "Cmc2_1", "property": "plasma frequency and Fermi velocity", "method": {"name": "r²SCAN+rVV10", "program": "The DFT code and BoltzTraP2 26.3.1", "known_error": "In our tests on 28 metals, its plasma frequencies missed the measured ones by 13% in the median and were mostly too high, most of all in the magnets Fe and FeSn, at 1.7 and 2.6 times the measured."}, "notes": ["BoltzTraP2 interpolated the bands from 847 irreducible k-points. The sums over the Fermi surface are at 300 K, without spin–orbit coupling. The plasma frequency is Drude's, unscreened. All electrons are taken to have one mean free path λ, which isn't calculated. Correlations that make electrons heavier are left out."], "caution": "Some of these results are doubtful; see the notes after them.", "values": {"plasma_frequency_eV": 2.97, "rms_fermi_velocity_1e5_m_per_s": 8.51, "resistivity_times_mean_free_path_1e-16_ohm_m2": 51.1, "lowest_plasma_frequency_eV": 0.5, "highest_plasma_frequency_eV": 5.08, "resistivity_times_mean_free_path_along_best_axis_1e-16_ohm_m2": 17.8, "resistivity_times_mean_free_path_along_worst_axis_1e-16_ohm_m2": 877}, "structure": {"cell": {"a": 5.166, "b": 16.483, "c": 6.984}, "sites": [["Ca", "4a", 0, 0.0063, 0], ["Ca", "4a", 0, 0.2078, 0.2631], ["Ga", "4a", 0, 0.4001, 0.1746], ["Bi", "4a", 0, 0.1676, 0.7491], ["Bi", "4a", 0, 0.4264, 0.7607]], "relaxed_in": "r²SCAN+rVV10", "starting_structure": "a calculated one from the Alexandria database"}, "ground_state": {"method": "r²SCAN+rVV10", "program": "dft", "energy_above_hull_meV_per_atom": 89, "magnetic_order": "none"}, "notes_on_the_results": {"notes": ["The plasma frequency is 5.08 eV along a, 0.58 along b and 0.50 along c, with a root mean square of 2.97. On their own k-mesh, these sums have 0.14 states per eV and atom at the Fermi level.", "The resistivity times λ is 17.8 × 10⁻¹⁶ Ω m² along a, 653 along b and 877 along c, with a harmonic mean of 51.1.", "Its free electrons move almost only along one direction. Such a metal often opens a gap by a Peierls distortion, which needs a larger cell or less symmetry than the relaxation allows."]}, "run_times": {"this_property": ["r²SCAN+rVV10 single point with band energies, 7 runs (10 atoms, 160 k-points): from 15 s (bands at 51 k-points) to 50 s (bands at 847 k-points) on 16 vCPUs, summing to 3.7 min.", "BoltzTraP2, band interpolation and Boltzmann transport, 4 runs (10 atoms): from 4 s (3 bands, 51 irreducible k-points) to 7 s (4 bands, 847 irreducible k-points) on 4 vCPUs (AMD EPYC), summing to 19 s.", "Together these used 60 vCPU-minutes."]}}